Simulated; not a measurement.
{"formula": "TaV2Ga", "space_group": "P4/mmm", "property": "plasma frequency and Fermi velocity", "method": {"name": "r²SCAN", "program": "The DFT code and BoltzTraP2 26.3.1", "known_error": "In our tests on 28 metals, its plasma frequencies missed the measured ones by 13% in the median and were mostly too high, most of all in the magnets Fe and FeSn, at 1.7 and 2.6 times the measured."}, "notes": ["BoltzTraP2 interpolated the bands from 168 irreducible k-points. The sums over the Fermi surface are at 300 K, without spin–orbit coupling. The plasma frequency is Drude's, unscreened. All electrons are taken to have one mean free path λ, which isn't calculated. Correlations that make electrons heavier are left out.", "These are the figures of the magnetic order that is given, and can change much with that order.", "The remaining notes are on the crystal's structure and ground state.", "r²SCAN can give a metal moments that are too large, or that the real one lacks, and can choose the wrong order.", "r²SCAN's large moments on V made several metals' volumes over 5% too large in our tests."], "structure": {"cell": {"a": 4.271, "c": 3.327}, "sites": [["Ta", "1a", 0, 0, 0], ["V", "2e", 0, 0.5, 0.5], ["Ga", "1c", 0.5, 0.5, 0]], "relaxed_in": "r²SCAN", "starting_structure": "a calculated one from the Alexandria database"}, "values": {"plasma_frequency_eV": 2.59, "rms_fermi_velocity_1e5_m_per_s": 3.67, "resistivity_times_mean_free_path_1e-16_ohm_m2": 29.0, "lowest_plasma_frequency_eV": 2.25, "highest_plasma_frequency_eV": 3.16, "resistivity_times_mean_free_path_along_best_axis_1e-16_ohm_m2": 20.3, "resistivity_times_mean_free_path_along_worst_axis_1e-16_ohm_m2": 36.7}, "ground_state": {"method": "r²SCAN", "program": "dft", "energy_above_hull_meV_per_atom": 42, "magnetic_order": "antiferromagnetic"}, "notes_on_the_results": {"notes": ["The plasma frequency is 2.25 eV in the ab plane and 3.16 along c, with a root mean square of 2.59. On their own k-mesh, these sums have 0.29 states per eV and atom at the Fermi level.", "The resistivity times λ is 36.7 × 10⁻¹⁶ Ω m² in the ab plane and 20.3 along c, with a harmonic mean of 29.0."]}, "run_times": {"this_property": ["r²SCAN single point with band energies, 3 runs (8 atoms, 720 k-points, spin-polarised): from 16 s (bands at 75 k-points) to 37 s (bands at 320 k-points) on 16 vCPUs (Intel Xeon), summing to 69 s.", "BoltzTraP2, band interpolation and Boltzmann transport, 2 runs (8 atoms, 8 bands): 4 s (168 irreducible k-points) and 5 s (75 irreducible k-points) on 4 vCPUs.", "Together these used 19 vCPU-minutes."]}}